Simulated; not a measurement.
{"formula": "MgZnTeSe", "space_group": "R3m", "property": "point defect", "of": {"defect": "Cr on Mg's site"}, "method": {"name": "HSE06 supercell at one k-point, with the atoms held where r²SCAN+rVV10 left them after a search in PBEsol, and corrected for its size", "program": "VASP 6.6.1, with our DFT code for the band gap and the permittivities, and pydefect 0.10.1 for the correction", "known_error": "Twelve levels of V to Ni in five semiconductors, none an oxide or halide, lay 0.2 eV too near the valence band on average and up to 0.75."}, "notes": ["Charges from +4 to −2 were calculated, in a supercell of 48 atoms whose images lie 11.3 Å apart. There, at one mean-value k-point, away from Γ, VASP relaxed 38 defect structures with PBEsol, and then, with r²SCAN+rVV10, the best at each charge that the defect held. A relaxation stops, often at its first step in the second functional, once it is predicted to gain under 4 meV more in the first or 8 meV in the second, and that gain is counted. One that runs out of steps may have up to 50 meV left. The size correction (after Kumagai and Oba) uses a static permittivity of 8.4.", "Where Cr has a partly filled d or f shell, its levels are less sure, since its structures and spins come from semilocal functionals, and a hybrid too can misplace such a shell.", "Only the nearest neighbours are listed, so longer bonds may be left out.", "The remaining notes are on the crystal's structure and ground state.", "The gap in r²SCAN+rVV10 is typically 20 to 30% too narrow, by our tests.", "With spin–orbit coupling a gap in r²SCAN+rVV10 is usually too narrow, so it needn't be nearer the real one than the gap without."], "caution": "Some of these results are doubtful; see the notes after them.", "structure": {"cell": {"a": 4.263, "c": 20.817}, "sites": [["Mg", "3a", 0, 0, 0], ["Zn", "3a", 0, 0, 0.4881], ["Te", "3a", 0, 0, 0.8654], ["Se", "3a", 0, 0, 0.37]], "relaxed_in": "r²SCAN+rVV10", "starting_structure": "a calculated one, made by putting other elements into a structure from the Materials Project or the Crystallography Open Database and relaxing it with the learned potential PET-OMat"}, "values": {"host_band_gap_eV": 2.54, "stable_charges": [0, -1], "transition_levels": [{"charges": "0/-1", "above_valence_band_eV": 1.58, "below_conduction_band_eV": 0.95}]}, "ground_state": {"method": "r²SCAN+rVV10", "program": "our DFT code", "energy_above_hull_meV_per_atom": 38, "magnetic_order": "none"}, "notes_on_the_results": {"notes": ["VASP then ran HSE06 on five of the defect's structures and on the perfect cell, with the atoms held. Those are the states that were stable in r²SCAN or might become so, with any other spin that lay lowest in PBEsol but that neither of the two could hold, and the hybrid hasn't tested any other charge. The valence-band top is the perfect cell's highest level, moved by r²SCAN's step from its k-point to the true top, and the gap of 2.5 eV is HSE06's by our DFT code. These values leave out spin–orbit coupling, which narrows the ground state's gap by 0.25 eV.", "As the Fermi level rises through the gap, the defect's charge goes from 0 to −1. (0/−1) lies 1.58 eV above the valence-band top and 0.95 eV below the conduction-band bottom. No positive state was found to be stable in the gap (though the crossing (+1/0) lies only 0.07 eV inside the valence band).", "Counting from the valence-band top, the study from r²SCAN+rVV10's energies, in the same gap, has (+1/0) at 0.28 eV; (0/−1) at 1.52 eV.", "At a charge of 0, with four unpaired electrons and 96% of the atoms' spin on one Cr, it has 3 Se at 2.57 Å and 1 Te at 2.73 Å, where Mg had 3 Se at 2.58 Å and 1 Te at 2.80 Å. At a charge of −1, with five unpaired electrons and 96% of the atoms' spin on one Cr, it has 3 Se at 2.60 Å and 1 Te at 2.78 Å, where Mg had 3 Se at 2.58 Å and 1 Te at 2.80 Å.", "In HSE06 some of the charge is in a band at a charge of +4 and −2, so those are left out.", "HSE06 often makes so wide a gap too narrow, by a few tenths of an eV or, in the widest, by over 2 eV, so levels may lie further from one edge or both than is given, and one just inside the true gap may be missed."]}, "run_times": {"this_property": ["Our DFT code, r²SCAN single point, 2 runs (4 atoms): 8 s (108 k-points) and 24 s (392 k-points) on 4 vCPUs.", "Our DFT code, r²SCAN single point with band energies, 2 runs (4 atoms, 108 k-points): 4 s (bands at 3 k-points) and 12 s (bands at 68 k-points) on 4 vCPUs (Intel Xeon).", "Our DFT code, HSE06 single point (4 atoms, 108 k-points): 14 s on 16 vCPUs (AMD EPYC).", "Our DFT code, r²SCAN single point with band energies (4 atoms, 196 k-points, bands at 4 k-points): 7 s on 4 vCPUs (AMD EPYC).", "Our DFT code, r²SCAN DFPT Γ-point phonons, permittivity and Born charges with their ground state (4 atoms, 196 k-points, further k-points of its own for the field's response): 57 s on 4 vCPUs (AMD EPYC).", "pydefect, finite-size charge corrections, 44 runs: 2 to 4 s each on 4 vCPUs, summing to 1.8 min.", "Its runs, timed or not, include those on the perfect crystal, and the semilocal search for the defect's structures."]}}